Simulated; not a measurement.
{"series": "Core levels after adsorption of the compounds MCp2 on amorphous SiO₂ with 4.1 OH per nm²", "what_changes": "the central atom M", "about": "These values are gathered from the members' own records, and the series may have further members that aren't given here. A pair of members is compared in the methods that have both. The methods disagree on it if two put it in opposite orders, each by more than any stated margin, and it's otherwise too close to tell if one is within that margin. Signs are counted likewise. A percentage is null where the mean size is within the margin. Agreement between methods doesn't show that they're right.", "quantities": [{"quantity": "shift of the named atom's line from the free molecule's, in eV", "methods_and_checks": ["Plane-wave PAW DFT in VASP 6.6.1, as the difference of total energies with and without a core hole, corrected on a surface for the hole's periodic images. Each functional takes the same structure, which r²SCAN+rVV10 in our DFT code relaxed, mostly from a learned potential's proposal. Each element's binding energies are tied to one measured line, so the functionals' agreement on their size shows little, and it's their changes between members that test them. The runs have a frozen core, and on our test molecules r²SCAN's 2p shifts of Al, Si, P and S were on average 6 to 7% larger than all-electron PySCF's, by up to 0.6 eV, and some metals' were off by as large a share or more. A small shift whose initial- and final-state parts nearly cancel can be off by a larger one. A member with unlike atoms of an element gives the sort that its note names. Unless the quantity names an element, that atom can be of another element from one member to the next, as the one that binds comes first. Outside metals each face has its own zero, its vacuum level, so a change of binding energy between faces includes that of their potentials, and spectra wouldn't show it as it stands. Members can differ in their site and coverage, and their own records have the known errors."], "members": [{"member": "MgCp2", "note": "2p3/2 of Mg in MgCp2, bonded to 6 C, and to 2 O of the surface; counted from free MgCp2's Mg bonded to 10 C; its own record has a doubt; its sort is unchecked against measurements", "r²SCAN": -0.4, "HSE06": -0.35, "PBEsol": -0.48}, {"member": "RuCp2", "note": "3d5/2 of Ru in RuCp2 (which has no bond to the surface), bonded to 10 C; counted from free RuCp2's Ru bonded to 10 C; its sort is unchecked against measurements", "r²SCAN": 0.27, "HSE06": 0.26, "PBEsol": 0.24}], "agreement": {"margin": 0.1, "all methods": {"on_each_member's_sign": {"agree": 2, "disagree": 0}, "on_each_pair's_order": {"agree": 1, "disagree": 0}}, "HSE06 against r²SCAN": {"on_each_member's_sign": {"agree": 2, "disagree": 0}, "on_each_pair's_order": {"agree": 1, "disagree": 0}, "mean_difference": 0.02, "mean_absolute_difference_as_percent_of_the_mean_size": 9.0, "mean_absolute_difference_in_changes_between_members_as_percent_of_their_mean_size": 9.0}, "PBEsol against r²SCAN": {"on_each_member's_sign": {"agree": 2, "disagree": 0}, "on_each_pair's_order": {"agree": 1, "disagree": 0}, "mean_difference": -0.055, "mean_absolute_difference_as_percent_of_the_mean_size": 16.4, "mean_absolute_difference_in_changes_between_members_as_percent_of_their_mean_size": 7.5}}}, {"quantity": "C 1s binding energy from the clean face's vacuum level, in eV", "methods_and_checks": ["Plane-wave PAW DFT in VASP 6.6.1, as the difference of total energies with and without a core hole, corrected on a surface for the hole's periodic images. Each functional takes the same structure, which r²SCAN+rVV10 in our DFT code relaxed, mostly from a learned potential's proposal. Each element's binding energies are tied to one measured line, so the functionals' agreement on their size shows little, and it's their changes between members that test them. The runs have a frozen core, and on our test molecules r²SCAN's 2p shifts of Al, Si, P and S were on average 6 to 7% larger than all-electron PySCF's, by up to 0.6 eV, and some metals' were off by as large a share or more. A small shift whose initial- and final-state parts nearly cancel can be off by a larger one. A member with unlike atoms of an element gives the sort that its note names. Unless the quantity names an element, that atom can be of another element from one member to the next, as the one that binds comes first. Outside metals each face has its own zero, its vacuum level, so a change of binding energy between faces includes that of their potentials, and spectra wouldn't show it as it stands. Members can differ in their site and coverage, and their own records have the known errors."], "members": [{"member": "MgCp2", "note": "1s of C in MgCp2, bonded to H, 2 C and Mg; its own record has a doubt; its sort is unchecked against measurements", "r²SCAN": 289.19, "HSE06": 289.22, "PBEsol": 289.24}, {"member": "RuCp2", "note": "1s of C in RuCp2 (which has no bond to the surface), bonded to H, 2 C and Ru; its sort is unchecked against measurements", "r²SCAN": 290.28, "HSE06": 290.36, "PBEsol": 290.38}], "agreement": {"margin": 0.1, "all methods": {"on_each_member's_sign": {"agree": 2, "disagree": 0}, "on_each_pair's_order": {"agree": 1, "disagree": 0}}, "HSE06 against r²SCAN": {"on_each_member's_sign": {"agree": 2, "disagree": 0}, "on_each_pair's_order": {"agree": 1, "disagree": 0}, "mean_difference": 0.055, "mean_absolute_difference_as_percent_of_the_mean_size": 0.0, "mean_absolute_difference_in_changes_between_members_as_percent_of_their_mean_size": 4.6}, "PBEsol against r²SCAN": {"on_each_member's_sign": {"agree": 2, "disagree": 0}, "on_each_pair's_order": {"agree": 1, "disagree": 0}, "mean_difference": 0.075, "mean_absolute_difference_as_percent_of_the_mean_size": 0.0, "mean_absolute_difference_in_changes_between_members_as_percent_of_their_mean_size": 4.6}}}]}